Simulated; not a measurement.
{"formula": "Th2PaPuSe4", "space_group": "P2/m", "property": "band gap", "method": {"name": "HSE06, without phonons or spin–orbit coupling", "program": "dft", "known_error": "In our tests HSE06 left no gap in two magnets that are measured to have one of about 1 eV or more."}, "notes": ["The calculation keeps the crystal's symmetry, so it could miss a gap that needs orbitals or charges to order, or atoms to pair.", "The remaining notes are on the crystal's structure and ground state.", "Few compounds of Pa have been made, so a missing competing phase is likelier than usual.", "A partly filled 5f shell has several states in r²SCAN, and a calculation can end in one that is up to 0.1 eV per atom above the lowest, with another gap and another ranking of the magnetic orders. In our tests, r²SCAN's volumes for metals with moments on uranium, plutonium or americium ran from 6% too small to 15% too large.", "DFT can miss strong correlation in the 5f bands of protactinium and plutonium, so the real states at the Fermi level may be quite different.", "r²SCAN+rVV10 can give a metal moments that are too large, or that the real one lacks, and can choose the wrong order."], "caution": "The crystal's structure or ground state is in some doubt; see the notes after the results.", "values": {"band_gap_eV": 0.0}, "structure": {"cell": {"a": 7.533, "b": 4.017, "c": 6.996, "beta": 107.74}, "sites": [["Th", "1a", 0, 0, 0], ["Th", "1e", 0.5, 0.5, 0], ["Pa", "1f", 0, 0.5, 0.5], ["Pu", "1g", 0.5, 0, 0.5], ["Se", "2m", 0.2485, 0, 0.7421], ["Se", "2n", 0.2542, 0.5, 0.2578]], "relaxed_in": "r²SCAN+rVV10", "starting_structure": "a calculated one from the Alexandria database"}, "ground_state": {"method": "r²SCAN+rVV10", "program": "dft", "energy_above_hull_meV_per_atom": 31, "band_gap_eV": 0.0, "band_gap_with_spin_orbit_eV": 0.0, "magnetic_order": "antiferromagnetic"}, "notes_on_the_results": {"notes": ["The remaining notes are on the crystal's structure and ground state.", "The ground state's moments on protactinium and plutonium are the spins alone, without the orbital moments that spin–orbit coupling brings. The real moments on protactinium and plutonium, and their order, may be quite different, and in many such metals they vanish."]}, "run_times": {"this_property": ["HSE06 single point with band energies, 2 runs (16 atoms, 40 k-points, bands at 14 k-points, spin-polarised): 39 to 40 min each on 32 vCPUs.", "PBEsol+U single point, 3 runs (16 atoms, 8 k-points, spin-polarised): 19 to 54 s each on 4 vCPUs (Intel Xeon), summing to 1.9 min.", "PBEsol+U search for the lowest filling of the orbitals (16 atoms, 8 k-points, spin-polarised, light settings): 13 min on 4 vCPUs (Intel Xeon).", "Together these used 43 vCPU-hours."]}}